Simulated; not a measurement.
{"material": "amorphous SiO₂/largely crystalline HfO₂ with an oxide layer of 75% B and 25% Hg", "family": "dipole layers between amorphous silica and largely crystalline hafnia", "design": {"dopant": "Hg", "codopant": "B", "share": 75}, "added_cations_1e14_per_cm2": {"B": 5.44, "Hg": 1.81}, "method": "Learned potentials made this structure. NEP89 quenched the two films, and PET-MAD relaxed them, and then, with every mass set to 25 u, melted the middle of the stack at 5000 K, held it at 3200 K for 4.5 ps, cooled it to 1400 K in 9 ps and then to 100 K, and relaxed it. r²SCAN at 500 eV (PAW, Γ point, dipole correction) then relaxed it for up to 12 steps, towards 0.12 eV/Å. Atoms tagged 0 stayed where the potentials put them, and those tagged 2 moved as one body. The undoped stacks' and crystalline oxides' values were calculated beforehand in the DFT code, with the same PAW files. A threshold shift is the vacuum step of a blank, which is the same stack with a layer of HfO₂, less this stack's.", "check_against_measurements": "This method missed its check: for six elements, differences between mean shifts were 0.32 V off, where 0.25 was allowed and predicting no change gives 0.44. That supports a large change's direction, and not its size. The other quantities are unchecked. No measured shift was compared for B. No measured shift was compared for Hg.", "limits": "There is no silicon channel, gate metal or fixed charge, and the layer was put at the interface by hand. The potentials have no explicit long-range electrostatics. PET-MAD's energies favour large dipoles more than r²SCAN's do, so it probably exaggerates differences between layers. The slab's free faces can set its gap. The melt's height is fixed by an assumed volume for each oxide, which the added thickness mostly repeats.", "note": "This is one small glass. Its step scatters from glass to glass by 0.6 to 1.2 V, depending on the layer, so only the mean of many is a prediction. A state's shares are as the DFT code divides it among the atoms, and another division would give other shares.", "zero_of_the_shifts": "The blank only adds HfO₂ to HfO₂, which should shift nothing, yet its vacuum step lies 0.26 ± 0.05 V from that of the stack with no layer, for an unknown cause. So the zero of these shifts is unsure by about that much, and those from the blank were mostly more negative than the measured ones.", "threshold_shift_of_all_cells_V": {"mean": -0.563, "standard_error": 0.1, "cells": 96, "mean_from_the_stack_with_no_layer": -0.303}, "r2SCAN": {"vacuum_step_hafnia_less_silica_eV": -0.589, "slab_gap_eV": 2.055, "highest_filled_state_shares": {"O": 0.77, "Si": 0.0, "Hf": 0.04, "B": 0.01, "Hg": 0.18}, "lowest_empty_state_shares": {"O": 0.48, "Si": 0.04, "Hf": 0.01, "B": 0.01, "Hg": 0.46}, "threshold_shift_V": -0.833, "largest_force_left_eV_per_angstrom": 0.233, "dopants": {"B": {"effective_coordination_number": 2.77, "oxygen_bond_angstrom": 1.35, "share_of_its_oxygens_on_Si": 0.41, "share_of_its_oxygens_on_Hf": 0.59}, "Hg": {"effective_coordination_number": 3.64, "oxygen_bond_angstrom": 2.275, "share_of_its_oxygens_on_Si": 0.25, "share_of_its_oxygens_on_Hf": 0.75}}, "Si_O_Si_bridges": 43, "oxygens_on_one_Si": 10, "O_O_bonds": 0}, "structure_from_the_learned_potentials": {"cell_angstrom": [10.5, 10.5, 29.0], "elements": "O O Si O O O O O O Si Si O Si Si Si O O O Si O O O Si O O O Si Si O O Si O O O Si O Si O O Si O O O O O Si O Si O Si Si O O Si Si Si O O O O O Si O O O O Si Si O O O O Hf Hf O Hf O O Hf O Hf O O Hf Hf O Hf O Hf O O O O O O Hf O O O O O Hf O Hf O O Hf Hf O O Hf O O O O O O O O O Hf O O O O Hf O O Hf Hf Hf O O Hf O Hf Hf O O O O O Hf O B O Hg B O O O B Hg O O B O B B O O O O", "tags": "1000010001111101010001000001111010010001110111011001110010010001001010101112121211112221212222111111221111212121222121221211221211112222222211221111111111111111111", "positions_angstrom": [[6.439, 2.895, 12.935], [2.27, 1.735, 8.599], [4.449, 5.534, 6.401], [8.019, 7.15, 5.409], [8.524, 3.012, 6.633], [8.908, 4.955, 10.794], [5.318, 6.712, 5.661], [0.569, 9.319, 8.849], [6.514, 10.289, 7.899], [2.788, 0.784, 9.808], [10.313, 7.39, 11.991], [5.793, 8.152, 9.815], [0.622, 2.414, 12.858], [1.089, 10.046, 12.202], [6.81, 8.898, 8.717], [0.173, 3.022, 14.294], [5.598, 1.404, 6.036], [8.31, 9.071, 9.372], [6.651, 0.181, 6.301], [6.735, 7.722, 7.607], [9.37, 0.597, 8.052], [2.09, 9.19, 13.102], [8.494, 4.187, 7.746], [1.124, 5.967, 8.524], [9.398, 8.479, 7.1], [2.342, 7.92, 7.378], [1.857, 1.486, 7.011], [9.242, 3.4, 10.437], [3.658, 1.926, 10.619], [0.828, 6.526, 11.075], [7.298, 1.696, 12.212], [7.057, 4.287, 8.446], [4.397, 4.035, 12.047], [2.818, 5.676, 6.307], [5.484, 4.293, 8.791], [2.17, 2.825, 12.608], [4.62, 2.615, 6.534], [8.17, 0.663, 5.864], [8.886, 5.684, 7.33], [4.907, 6.831, 10.412], [10.43, 8.991, 11.698], [5.471, 5.26, 10.17], [1.88, 10.378, 6.779], [3.299, 6.824, 10.059], [10.417, 2.952, 11.469], [1.919, 5.91, 10.007], [4.791, 5.529, 7.997], [3.136, 3.291, 11.398], [5.145, 7.16, 11.99], [1.972, 9.331, 8.013], [1.638, 6.504, 7.058], [8.014, 2.406, 10.874], [0.45, 0.791, 13.016], [5.802, 4.378, 12.788], [9.27, 1.555, 6.729], [6.573, 7.714, 5.987], [8.651, 7.068, 11.72], [0.367, 1.914, 6.452], [4.869, 4.063, 5.802], [8.271, 1.156, 13.397], [4.868, 2.918, 8.135], [9.285, 6.987, 6.447], [3.149, 9.836, 9.005], [7.074, 5.307, 12.265], [9.59, 3.572, 8.774], [6.321, 9.27, 5.514], [4.846, 6.956, 13.606], [9.541, 9.507, 8.356], [1.761, 0.243, 10.923], [3.066, 2.214, 6.214], [2.368, 4.381, 10.411], [0.346, 6.641, 6.056], [4.694, 4.591, 19.501], [10.033, 1.723, 18.166], [10.103, 0.494, 19.925], [3.14, 0.72, 22.054], [3.101, 9.101, 15.269], [8.389, 9.812, 21.575], [4.922, 9.386, 19.354], [6.638, 7.407, 23.588], [4.994, 9.452, 15.832], [5.659, 8.088, 14.445], [10.41, 3.307, 19.394], [6.746, 1.29, 17.763], [10.139, 5.968, 22.065], [3.135, 4.594, 23.539], [8.393, 3.303, 23.162], [6.619, 5.241, 19.879], [4.891, 8.555, 23.159], [5.155, 8.4, 17.478], [1.391, 7.084, 21.773], [4.888, 1.839, 21.768], [4.89, 7.086, 21.77], [3.137, 9.844, 23.522], [9.068, 8.859, 14.337], [8.32, 9.402, 19.384], [9.918, 1.292, 15.831], [5.238, 4.89, 17.472], [1.439, 0.699, 18.034], [8.643, 5.436, 17.759], [10.138, 7.406, 23.588], [3.14, 5.967, 22.065], [3.254, 0.611, 19.937], [10.011, 6.935, 17.774], [6.621, 0.42, 19.658], [2.902, 3.413, 19.092], [6.639, 5.97, 22.062], [3.214, 1.667, 18.222], [10.143, 2.154, 23.582], [0.344, 3.121, 16.762], [8.39, 8.558, 23.16], [10.072, 5.809, 19.959], [8.394, 4.562, 21.582], [1.394, 1.838, 21.763], [1.385, 9.81, 21.575], [5.268, 2.794, 18.499], [6.642, 9.85, 23.531], [3.06, 8.615, 19.372], [4.895, 9.811, 21.576], [10.144, 4.596, 23.539], [1.446, 9.701, 19.5], [3.14, 2.15, 23.588], [8.127, 2.648, 18.504], [4.743, 0.356, 17.644], [4.885, 4.56, 21.583], [4.889, 3.303, 23.163], [1.218, 5.925, 17.881], [6.64, 4.597, 23.533], [1.368, 4.777, 19.398], [8.552, 4.413, 19.429], [8.54, 0.131, 15.033], [3.184, 5.773, 19.973], [8.388, 7.087, 21.771], [10.141, 0.719, 22.055], [6.639, 2.156, 23.584], [1.39, 8.554, 23.16], [6.639, 0.721, 22.056], [3.142, 7.404, 23.591], [10.139, 9.848, 23.53], [8.391, 1.838, 21.768], [5.282, 5.408, 13.961], [3.25, 2.321, 16.179], [1.392, 3.303, 23.161], [1.39, 4.559, 21.58], [2.785, 8.526, 14.099], [10.392, 8.51, 19.096], [6.6, 6.713, 17.632], [8.156, 5.72, 11.604], [6.312, 2.873, 16.422], [10.477, 7.086, 13.564], [8.552, 0.241, 17.782], [9.935, 7.8, 14.637], [7.427, 9.017, 12.016], [10.268, 7.5, 15.885], [6.577, 8.395, 19.827], [5.635, 3.584, 17.308], [6.789, 0.083, 15.928], [0.034, 2.55, 15.6], [3.902, 1.62, 15.348], [3.26, 7.255, 13.787], [6.53, 0.352, 11.681], [4.526, 0.796, 14.644], [8.255, 8.088, 17.86]]}, "structure_after_r2SCAN": {"cell_angstrom": [10.5, 10.5, 29.0], "elements": "O O Si O O O O O O Si Si O Si Si Si O O O Si O O O Si O O O Si Si O O Si O O O Si O Si O O Si O O O O O Si O Si O Si Si O O Si Si Si O O O O O Si O O O O Si Si O O O O Hf Hf O Hf O O Hf O Hf O O Hf Hf O Hf O Hf O O O O O O Hf O O O O O Hf O Hf O O Hf Hf O O Hf O O O O O O O O O Hf O O O O Hf O O Hf Hf Hf O O Hf O Hf Hf O O O O O Hf O B O Hg B O O O B Hg O O B O B B O O O O", "tags": "1000010001111101010001000001111010010001110111011001110010010001001010101112121211112221212222111111221111212121222121221211221211112222222211221111111111111111111", "positions_angstrom": [[6.552, 2.874, 12.928], [2.27, 1.735, 8.599], [4.449, 5.534, 6.401], [8.019, 7.15, 5.409], [8.524, 3.012, 6.633], [9.095, 4.798, 10.942], [5.318, 6.712, 5.661], [0.569, 9.319, 8.849], [6.514, 10.289, 7.899], [2.824, 0.788, 9.788], [10.28, 7.388, 11.856], [5.769, 8.152, 9.776], [0.701, 2.307, 12.669], [1.103, 9.975, 12.092], [6.81, 8.898, 8.717], [0.129, 3.156, 13.916], [5.598, 1.404, 6.036], [8.309, 9.071, 9.353], [6.651, 0.181, 6.301], [6.735, 7.722, 7.607], [9.37, 0.597, 8.052], [2.097, 8.959, 12.819], [8.494, 4.187, 7.746], [1.124, 5.967, 8.524], [9.398, 8.479, 7.1], [2.342, 7.92, 7.378], [1.857, 1.486, 7.011], [9.303, 3.286, 10.409], [3.745, 1.912, 10.549], [0.873, 6.518, 11.043], [7.335, 1.634, 12.189], [7.057, 4.287, 8.446], [4.479, 3.97, 12.046], [2.818, 5.676, 6.307], [5.484, 4.293, 8.791], [2.257, 2.734, 12.523], [4.62, 2.615, 6.534], [8.17, 0.663, 5.864], [8.886, 5.684, 7.33], [4.903, 6.822, 10.345], [10.397, 8.993, 11.565], [5.444, 5.236, 10.155], [1.88, 10.378, 6.779], [3.304, 6.83, 9.976], [10.563, 2.678, 11.218], [1.949, 5.896, 9.989], [4.791, 5.529, 7.997], [3.226, 3.264, 11.35], [5.112, 7.118, 11.916], [1.972, 9.331, 8.013], [1.638, 6.504, 7.058], [8.055, 2.34, 10.846], [0.574, 0.704, 13.015], [5.898, 4.339, 12.762], [9.27, 1.555, 6.729], [6.573, 7.714, 5.987], [8.683, 6.987, 11.562], [0.367, 1.914, 6.452], [4.869, 4.063, 5.802], [8.327, 1.035, 13.328], [4.868, 2.918, 8.135], [9.285, 6.987, 6.447], [3.149, 9.836, 9.005], [7.108, 5.277, 12.152], [9.59, 3.572, 8.774], [6.321, 9.27, 5.514], [4.839, 6.905, 13.513], [9.541, 9.507, 8.356], [1.775, 0.272, 10.878], [3.066, 2.214, 6.214], [2.446, 4.381, 10.396], [0.346, 6.641, 6.056], [4.555, 4.902, 18.907], [9.912, 2.06, 17.69], [9.978, 0.84, 19.355], [3.016, 1.07, 21.459], [3.001, 9.108, 15.007], [8.266, 10.162, 20.98], [4.794, 9.695, 18.846], [6.515, 7.757, 22.994], [4.868, 9.655, 15.442], [5.631, 8.144, 14.23], [10.236, 3.665, 18.89], [6.579, 1.628, 17.195], [10.016, 6.318, 21.47], [3.012, 4.944, 22.944], [8.269, 3.653, 22.567], [6.484, 5.576, 19.269], [4.767, 8.905, 22.564], [5.041, 8.614, 17.076], [1.267, 7.434, 21.178], [4.764, 2.189, 21.174], [4.766, 7.436, 21.176], [3.014, 10.194, 22.927], [8.768, 8.824, 14.0], [8.17, 9.716, 18.837], [9.848, 1.571, 15.519], [5.098, 5.197, 16.878], [1.308, 0.961, 17.473], [8.539, 5.8, 17.168], [10.014, 7.756, 22.993], [3.016, 6.317, 21.47], [3.119, 0.937, 19.351], [9.925, 7.295, 17.354], [6.492, 0.758, 19.079], [2.758, 3.722, 18.478], [6.515, 6.32, 21.468], [3.045, 1.965, 17.62], [10.02, 2.504, 22.987], [0.428, 3.387, 16.349], [8.266, 8.908, 22.565], [9.939, 6.175, 19.344], [8.271, 4.912, 20.988], [1.27, 2.188, 21.168], [1.261, 10.16, 20.98], [5.104, 3.097, 17.906], [6.518, 10.2, 22.936], [2.934, 8.92, 18.857], [4.771, 10.161, 20.981], [10.021, 4.946, 22.945], [1.338, 10.006, 18.939], [3.016, 2.5, 22.994], [7.985, 2.99, 17.901], [4.591, 0.614, 17.108], [4.762, 4.91, 20.988], [4.765, 3.653, 22.569], [1.08, 6.23, 17.271], [6.516, 4.947, 22.938], [1.25, 5.084, 18.79], [8.41, 4.755, 18.837], [8.561, 0.076, 15.058], [3.052, 6.084, 19.367], [8.264, 7.437, 21.176], [10.018, 1.069, 21.461], [6.516, 2.506, 22.99], [1.266, 8.904, 22.565], [6.516, 1.071, 21.462], [3.018, 7.754, 22.996], [10.015, 10.198, 22.936], [8.267, 2.188, 21.174], [5.372, 5.407, 13.904], [3.128, 2.504, 15.558], [1.269, 3.652, 22.566], [1.266, 4.908, 20.985], [2.74, 8.399, 13.904], [10.212, 8.837, 18.677], [6.543, 6.992, 16.993], [8.252, 5.644, 11.564], [6.115, 3.158, 15.819], [10.427, 7.154, 13.455], [8.425, 0.568, 17.213], [9.862, 8.025, 14.362], [7.274, 9.049, 12.252], [10.364, 8.222, 15.589], [6.497, 8.729, 19.303], [5.458, 3.892, 16.704], [6.654, 0.283, 15.488], [0.021, 2.769, 15.235], [3.718, 1.752, 14.727], [3.25, 7.117, 13.73], [6.474, 0.376, 11.608], [4.315, 0.851, 14.096], [8.15, 8.504, 17.185]]}, "run_times": ["melt and quench of 2 cells with the learned potential PET-MAD, 64 runs (163 atoms): 2,008 to 6,392 s each on 4 vCPUs (AMD EPYC, Intel Xeon).", "r²SCAN relaxation, 120 runs (163 atoms): 135 to 1,587 s each on 16 vCPUs (AMD EPYC, Intel Xeon).", "HSE06 single point, 3 runs (163 atoms): 745 to 1,022 s each on 16 vCPUs (Intel Xeon)."]}